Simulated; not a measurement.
{"formula": "Ba5As2OS", "space_group": "Cmc2_1", "property": "Bader charges", "method": {"name": "r²SCAN+rVV10, with Bader's analysis of the density", "program": "our DFT code", "known_error": "In our tests on over 100 crystals, our DFT code's and VASP's mean charges of an element differed by 0.01 e in the median, and by about 0.3 e at most, in perchlorates, where our DFT code's match a calculation with all the electrons."}, "notes": ["Sites are numbered by element in the order of the structure's list, and are given only where an element's atoms differ by 0.05 e or more.", "A Bader charge is not an oxidation state: in a salt it's usually smaller, and in an alloy it also counts how the atoms share the space.", "Our own script averages the atoms' charges, and gives any maximum of the density on a bond between two like atoms of a non-metal or metalloid to those atoms."], "caution": "The crystal's structure or ground state is in some doubt; see the notes after the results.", "values": {"mean_charges_e": {"Ba": 1.34, "As": -1.89, "O": -1.45, "S": -1.45}, "charges_of_unlike_sites_e": {"Ba1": 1.28, "Ba2": 1.33, "Ba3": 1.37, "Ba4": 1.32, "Ba5": 1.38}, "mean_basin_volumes_Å3": {"Ba": 29.2, "As": 46.1, "O": 19.1, "S": 34.7}}, "structure": {"cell": {"a": 4.682, "b": 18.909, "c": 13.19}, "sites": [["Ba", "4a", 0, 0.0054, 0], ["Ba", "4a", 0, 0.137, 0.2252], ["Ba", "4a", 0, 0.1733, 0.5848], ["Ba", "4a", 0, 0.2099, 0.8987], ["Ba", "4a", 0, 0.4635, 0.2482], ["As", "4a", 0, 0.3705, 0.5385], ["As", "4a", 0, 0.3875, 0.9123], ["O", "4a", 0, 0.0427, 0.6739], ["S", "4a", 0, 0.2978, 0.2365]], "relaxed_in": "r²SCAN+rVV10", "starting_structure": "a calculated one from the Alexandria database"}, "ground_state": {"method": "r²SCAN+rVV10", "program": "our DFT code", "energy_above_hull_meV_per_atom": 36, "magnetic_order": "none"}, "notes_on_the_results": {"notes": ["The remaining notes are on the crystal's structure and ground state.", "At its size, the gap in r²SCAN+rVV10 is typically 20 to 40% too narrow, by our tests, and can be under half the real one."]}, "run_times": {"this_property": ["Our DFT code, r²SCAN+rVV10 single point with Bader charges (18 atoms, 80 k-points): 30 s on 16 vCPUs (AMD EPYC)."]}}